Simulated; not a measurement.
{"formula": "SrFe12O19", "space_group": "P6_3/mmc", "property": "relaxed structure and ground state", "method": {"name": "r²SCAN+rVV10", "program": "dft", "in_general": "The crystal is relaxed with density functional theory in a plane-wave PAW code, using r²SCAN+rVV10, with spin. That is r²SCAN, a meta-GGA functional, with the nonlocal rVV10 term for dispersion forces. DFT starts from a learned potential's guess (PET-MAD or PET-OMat) where that lies near the starting structure, and from the starting structure too where the guess goes far. A few collinear magnetic orders are tried wherever a moment survives, and the relaxation keeps the starting symmetry unless such an order lowers it. All this is at 0 K, for perfectly ordered crystals, without zero-point energy, spin–orbit coupling or a Hubbard U."}, "values": {"volume_Å3_per_atom": 10.58, "density_g_per_cm3": 5.21, "formation_energy_eV_per_atom": -1.828, "cohesive_energy_eV_per_atom": 5.43, "band_gap_eV": 0.81, "least_direct_gap_eV": 1.17, "magnetic_order": "ferrimagnetic", "net_spin_moment_μB_per_formula_unit": 20.0, "largest_atomic_spin_moment_μB": 3.82}, "structure": {"cell": {"a": 5.845, "c": 22.886}, "sites": [["Sr", "2c", "1/3", "2/3", 0.25], ["Fe", "2a", 0, 0, 0], ["Fe", "2b", 0, 0, 0.25], ["Fe", "4f", "1/3", "2/3", 0.5268], ["Fe", "4f", "1/3", "2/3", 0.6909], ["Fe", "12k", 0.1689, 0.3378, 0.1093], ["O", "4e", 0, 0, 0.1527], ["O", "4f", "1/3", "2/3", 0.0554], ["O", "6h", 0.818, 0.636, 0.25], ["O", "12k", 0.1575, 0.315, 0.5525], ["O", "12k", 0.4967, 0.9934, 0.1519]], "relaxed_in": "r²SCAN+rVV10", "starting_structure": "a measured one from the Crystallography Open Database", "before_relaxation": {"space_group": "P6_3/mmc", "cell": {"a": 5.886, "c": 23.054}, "sites": [["Sr", "2c", "1/3", "2/3", 0.25], ["Fe", "2a", 0, 0, 0], ["Fe", "2b", 0, 0, 0.25], ["Fe", "4f", "1/3", "2/3", 0.5258], ["Fe", "4f", "1/3", "2/3", 0.6902], ["Fe", "12k", 0.1674, 0.3348, 0.1091], ["O", "4e", 0, 0, 0.1527], ["O", "4f", "1/3", "2/3", 0.0602], ["O", "6h", 0.8185, 0.637, 0.25], ["O", "12k", 0.1596, 0.3192, 0.5553], ["O", "12k", 0.4871, 0.9742, 0.1533]]}}, "measured": ["Measured at 293 K: a = 5.886 Å and c = 23.054 Å (Lepoittevin, Journal of Solid State Chemistry, 2016; COD 1561394). The relaxed volume is 2.1% smaller. In the measured cell, the relaxed fractional coordinates put every atom within 0.12 Å of its measured place."], "notes_on_the_results": {"notes": ["Relaxed SrFe₁₂O₁₉: space group P6_3/mmc, 64 atoms in the primitive cell, 10.58 Å³ per atom, 5.21 g/cm³", "Neighbours: Sr has 12 O (6 at 2.79 and 6 at 2.93 Å) [SrO₁₂ anticuboctahedron]. Fe1 and Fe4 have 6 O at 1.94 to 2.04 Å [FeO₆ octahedron, angles 81 to 100°]. Fe2 has 5 O (3 at 1.84 and 2 at 2.23 Å) [FeO₅ trigonal bipyramid]. Fe3 has 4 O (3 at 1.87 and 1 at 1.88 Å) [FeO₄ tetrahedron]. Fe5 has 6 O at 1.92 to 2.10 Å [FeO₆ octahedron, angles 82 to 97°]. O1 has 4 Fe (3 at 1.98 and 1 at 2.23 Å). O2 and O4 have 4 Fe at 1.87 to 2.10 Å. O3 has 3 Fe (1 at 1.84 and 2 at 2.04 Å) and 2 Sr at 2.93 Å. O5 has 3 Fe (2 at 1.92 and 1 at 1.94 Å) and 1 Sr at 2.79 Å. The shortest Fe–Fe distance is 2.70 Å and Sr–Fe 3.37 Å.", "Formation energy: −1.828 eV per atom, from fcc Sr (space group Fm-3m, ferromagnetic in r²SCAN+rVV10, unlike the real metal; the moments lower it by about 8 meV per atom), ferromagnetic bcc Fe (space group Im-3m) and O₂ molecules.", "Magnetism: ferrimagnetic, with a net moment of 20.00 μB per formula unit (μ₀M = 0.688 T). Spins are parallel out to 3.03 Å, and opposed in all of the Fe1–Fe3 pairs at 3.43 Å and in all of the Fe4–Fe5 pairs at 3.47 Å. The moments within atomic spheres, whose radii are about 0.4 of each atom's shortest bond and so grow with it, are Fe1 3.82, Fe2 3.54, Fe3 −3.53, Fe4 −3.65, Fe5 3.76, O1 0.42, O2 0.11, O3 0.04, O4 0.09, O5 0.20 μB.", "This is the lowest state found from 87 collinear starts. On the structure relaxed from parallel spins, rougher runs with fewer k-points give the states these energies in meV per Fe, by the share of pairs that are opposed: this order (none of Fe4–Fe4 at 2.73 Å, all of Fe1–Fe3 at 3.48 Å, all of Fe4–Fe5 at 3.50 Å, none of Fe2–Fe5 at 3.67 Å and all of Fe2–Fe4 at 3.68 Å), −338; all of Fe4–Fe4 at 2.73 Å, all of Fe1–Fe3 at 3.48 Å, all of Fe4–Fe5 at 3.50 Å, half of Fe2–Fe5 at 3.67 Å and half of Fe2–Fe4 at 3.68 Å, −314; half of Fe4–Fe4 at 2.73 Å, all of Fe1–Fe3 at 3.48 Å, all of Fe4–Fe5 at 3.50 Å, 1/4 of Fe2–Fe5 at 3.67 Å and 3/4 of Fe2–Fe4 at 3.68 Å, −301; parallel, 0. With each relaxed and with the full k-points, this state lies 362 meV per Fe below parallel spins. The list leaves out further states, from −297 up.", "Band gap (r²SCAN+rVV10): 0.81 eV, from the top of the valence bands at a point near k = (0.05, 0, 0) in the majority spin to the bottom of the conduction bands at Γ in the other. At their nearest, the two edges' k-points lie 0.06 Å⁻¹ apart. The least direct gap within one spin is 1.17 eV, at Γ. Here k is in the reciprocal axes of the conventional cell."]}, "run_times": {"this_calculation": ["The learned potential PET-OMat, first guess at the structure, which DFT may not use (64 atoms): 16 s on 4 vCPUs (Intel Xeon).", "r²SCAN+rVV10 single point, 91 runs: from 11 s (64 atoms, 50 k-points, light settings) to 2.8 min (64 atoms, 50 k-points, spin-polarised, light settings) on 16 vCPUs, summing to 88 min.", "r²SCAN+rVV10 relaxation, 3 runs (64 atoms, 50 k-points, spin-polarised): from 71 s (7 steps) to 1.9 min (8 steps) on 16 vCPUs, summing to 4.7 min.", "r²SCAN+rVV10 single point with band energies, 3 runs (64 atoms, 98 k-points, spin-polarised): from 43 s (bands at 3 k-points) to 95 s (bands at 46 k-points) on 16 vCPUs (AMD EPYC), summing to 3.9 min.", "Together these used 26 vCPU-hours."]}}